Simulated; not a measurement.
{"formula": "CaY5In3", "space_group": "P6_3/mcm", "property": "electric field gradients and quadrupole couplings", "method": {"name": "r²SCAN", "program": "dft", "known_error": "In our tests on 74 crystals, none a known magnet or with a U, 83 quadrupole couplings lay typically 10% from the measured ones, but small ones can be far off, and in four salts with nearly degenerate d orbitals Fe's Mössbauer splittings were mostly 1.6 to 3 times too large."}, "notes": ["The gradients are for atoms at rest. Vzz is the tensor's principal value of largest size. A coupling is the size of eQVzz/h, for the isotope's tabulated quadrupole moment Q (Stone, IAEA, INDC(NDS)-0833, 2021). A site's number counts its element's sites in the structure's order.", "Spin–orbit coupling is left out, which can move the gradients at and beside In. In our tests it moved some heavy elements' by next to nothing, and Bi's in Bi₂Se₃ by over half.", "The remaining notes are on the crystal's structure and ground state.", "r²SCAN can give a metal moments that are too large, or that the real one lacks, and can choose the wrong order."], "caution": "Some of these results are doubtful; see the notes after them.", "structure": {"cell": {"a": 9.345, "c": 6.812}, "sites": [["Ca", "2b", 0, 0, 0], ["Y", "4d", "1/3", "2/3", 0], ["Y", "6g", 0.3305, 0, 0.25], ["In", "6g", 0.6623, 0, 0.25]], "relaxed_in": "r²SCAN", "starting_structure": "a calculated one from the Open Quantum Materials Database"}, "values": {"sites": {"Ca": {"Vzz_1e21_V_per_m2": -0.48, "asymmetry": 0.0, "isotope": "43Ca", "quadrupole_coupling_size_MHz": 0.477, "highest_NQR_line_MHz": 0.102}, "Y1": {"Vzz_1e21_V_per_m2": -1.14, "asymmetry": 0.0}, "Y2": {"Vzz_1e21_V_per_m2": -5.12, "asymmetry": 0.04}, "In": {"Vzz_1e21_V_per_m2": 3.29, "asymmetry": 0.4, "Vzz_axis": "towards a neighbouring Y", "isotope": "115In", "quadrupole_coupling_size_MHz": 61.4, "highest_NQR_line_MHz": 10.1}}}, "ground_state": {"method": "r²SCAN", "program": "dft", "energy_above_hull_meV_per_atom": 0, "magnetic_order": "ferromagnetic", "kind_of_order_is_decided_in_this_method": false}, "notes_on_the_results": {"notes": ["By Löwdin's projections, In's p orbital along the axis of Vzz holds 0.90 electrons, and the two across it 0.95 each on average. These counts move charge from anions to cations, so they compare only between sites with like neighbours, and to about 0.03 electron. In our tests an imbalance of under 0.2 electron followed the gradient poorly.", "At Ca, Y1 and Y2, a coarser mesh of k-points may change the gradient by up to a quarter, or by 0.04 × 10²¹ V/m² where it is small.", "The gradients are those of the magnetic state, whose order, uneven filling of the orbitals or slight distortion can give a site a gradient or an asymmetry that the structure's symmetry forbids. Where it makes a site's atoms differ, the largest is given. Vzz runs from −2.05 to +3.29 at In and from −5.12 to +1.40 at Y2. An NQR line leaves out the hyperfine field of that order, which would split it.", "The remaining notes are on the crystal's structure and ground state.", "The magnetic order is undecided, since the lowest states are too close to rank with confidence.", "A distortion to a lower symmetry shifts atoms by up to 0.06 Å, which is averaged out in the structure that is given."]}, "run_times": {"this_property": ["r²SCAN single point with electric field gradients, 2 runs (36 atoms, spin-polarised): 2.2 min (75 k-points) and 3.7 min (144 k-points) on 16 vCPUs (AMD EPYC).", "r²SCAN single point (36 atoms, 144 k-points, spin-polarised): 6.2 min on 16 vCPUs (AMD EPYC).", "Together these used 3.2 vCPU-hours."]}}